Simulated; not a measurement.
{"film": "silicon-rich hydrogenated amorphous silicon nitride (SiN:H) with 13% H", "guest": "Ni", "method": "Plane-wave PAW DFT in our DFT code, at Γ, in fixed periodic cells with one added atom of the guest. Many starts were proposed by a learned potential, and r²SCAN found every structure here, with a cutoff of 330 eV, coarse grids and a held total spin. Energies are single points at those structures, with a free spin and the program's search for lower electronic states, in r²SCAN, r²SCAN+rVV10 and PBEsol at 570 eV, and in HSE06 and DD-PBE0 at 510 eV. (The cutoffs are smooth, and the program's warnings quote their upper ends, 10% higher.) Another method may prefer another site, spin or path than r²SCAN's. DD-PBE0 is PBE0 with 1/ε∞ of exact exchange, here 0.25. A full shell with a wide gap was tested for a magnetic state only in r²SCAN. There is no spin–orbit coupling, and no thermal or zero-point term. A cell's highest filled and lowest empty Kohn–Sham levels are given where they lie at the guest, shifted for its images, which can put them outside the gap.", "cells": "The film is modelled by 5 periodic cells, with no surface, which were chosen from 12 for a low energy and a wide gap. Each was built from chosen groups, with no dangling bond, by Wooten, Winer and Weaire's bond switching on our own rough springs, at a chosen 2.6 g/cm³, so its chemistry is assumed, and a deposited film has more defects. The learned potential PET-MAD-S 1.6 then relaxed each, with or without a brief anneal, and kept whichever of 50 or more local disturbances lowered it, and r²SCAN+rVV10 relaxed it to zero stress. This record uses 2 of them.", "check_against_measurements": "We found no measured energy of solution or charge level to check these against. Ten ions' bonds in silica, two silicate glasses and As₂Se₃ were a mean of 3.7% from those in X-ray absorption, and mostly too long, which missed our mark of 3%. The measured ions have compensating charges nearby, which these lack, and six are in a glass of another composition.", "known_errors": "Cells scatter by a median 0.14 eV, and in 10 trials another seed's first search moved the stablest energy by a mean of 0.15 eV (each about 6% of a typical one), and at worst by 0.65 eV. In cells four times as large, 9 energies at charge +1 moved by a mean of 0.02 eV (about 1%), 16 at +2 by 0.10 eV (2%), and 10 at higher charges by 0.25 eV (5%), and at worst by 0.53 eV. About a tenth of charged sites have a potential that is centred away from the guest, and can be further off. VASP's r²SCAN, at the same structures, differed from 21 energies of solution by a mean of 0.04 eV (1.5%). A search twice as hard found a site over 0.1 eV lower for 16 of 81 charges, and ended that much higher for 3. Real films have rarer and deeper sites, and other defects, than a few small cells do, and their density may differ.", "film_alone": {"atoms_in_a_cell": {"Si": 52, "N": 56, "H": 16}, "density_g_per_cm3": 2.63, "r²SCAN_permittivity_at_Γ_as_a_median_of_three_cells": {"static": 7.06, "optical": 4.07}, "gap_at_Γ_eV": {"r²SCAN": 2.62, "r²SCAN+rVV10": 2.59, "PBEsol": 2.21, "HSE06": 3.29, "DD-PBE0": 4.03}, "flaws_summed_over_these_cells": {"Si with 3 bonds": 2}}, "definitions": "An energy of solution is that of moving one atom from its own crystal (ferromagnetic fcc Ni, relaxed in each semilocal method on a dense mesh), or from the vacuum, to the lowest site found in a cell. Any electrons go to or from the middle of that method's gap. A real contact sets another Fermi level, and each eV higher adds the charge × 1 eV, so a negative energy needn't mean that the metal dissolves. A charge is the whole cell's, and needn't be the guest's oxidation state. Its images are corrected by Kumagai and Oba's scheme. Charges from −1 to +3 were tried. A learned potential relaxed over 100 starts in a cell, in its voids and its bonds, and at each charge r²SCAN relaxed the lowest few and some others. In cell 1 r²SCAN also started from low sites found there for Mg. The guest replaces no atom, so a slow reaction with the film could end lower. A charge has values only if r²SCAN leaves no loose electron, hole or spin in the film in at least half of the cells, though the film's own bonds may take up or give a pair of electrons. A level under 0 or over the gap lies in a band. Two of the film's atoms count as bonded up to 0.33 Å over their covalent radii's sum, unless both are Si, Ge, B or P and they share two or more N, O or C neighbours. A bond is listed as broken or made only if their distance also changes by over 0.5 Å, and a metal's contacts with metals, Si or Ge aren't listed.", "stablest_charge_at_mid-gap": {"r²SCAN": "0", "r²SCAN+rVV10": "0", "PBEsol": "0", "HSE06": "0", "DD-PBE0": "0"}, "its_mean_energy_of_solution_eV": {"from_its_crystal": {"r²SCAN+rVV10": 0.75, "PBEsol": 0.55}, "from_the_free_atom": {"r²SCAN": -3.8, "r²SCAN+rVV10": -4.09, "PBEsol": -4.91, "HSE06": -2.72, "DD-PBE0": -2.74}}, "references'_moments_μB": {"the_free_atom": 2.0, "an_atom_of_its_crystal": {"r²SCAN": 0.7, "r²SCAN+rVV10": 0.7, "PBEsol": 0.6}}, "mean_charge_levels_over_the_valence_edge_eV": {"r²SCAN": {"+2/+1": -0.14, "+1/0": 0.44}, "r²SCAN+rVV10": {"+2/+1": -0.14, "+1/0": 0.42, "0/−1": 1.87}, "PBEsol": {"+2/+1": -0.16, "+1/0": 0.24, "0/−1": 1.85}, "HSE06": {"+2/+1": 0.05, "+1/0": 1.12, "0/−1": 2.42}, "DD-PBE0": {"+2/+1": 0.41, "+1/0": 1.5, "0/−1": 2.8}}, "methods_agree_on": {"the_stablest_charge": true, "the_sign_from_its_crystal": true, "the_sign_from_the_free_atom": true}, "by_charge": {"−1": {"mean_from_its_crystal_eV": {"r²SCAN+rVV10": 1.33, "PBEsol": 1.3}, "mean_from_the_free_atom_eV": {"r²SCAN": -3.21, "r²SCAN+rVV10": -3.52, "PBEsol": -4.16, "HSE06": -1.95, "DD-PBE0": -1.95}, "r²SCAN_lowest_sites": {"cell 1": {"charge_correction_in_that_eV": 0.19, "film's_bonds_changed": "none", "neighbours_Å": "Si 2.09, N 2.17, Si 2.25", "cell's_moment_μB": 1.0, "atoms_within_3.6_Å_of_the_guest_xyz": "Si 0.40 0.84 1.87; N -0.65 1.84 -0.96; Si 0.58 -1.86 1.13; H 0.05 -2.76 0.05; Si 0.70 2.77 -0.29; N -2.89 0.53 0.33; N 0.44 2.60 1.41; N -1.08 0.36 2.78; Si -2.30 2.05 -0.24; Si -2.54 -0.17 1.88; N 2.16 2.16 -1.19; N -2.46 -1.84 1.42; N 2.29 -2.22 1.31; N 1.91 0.74 2.78; Si -0.75 2.24 -2.68; Si -3.37 -0.40 -1.14"}, "cell 2": {"from_its_crystal_eV": 0.55, "charge_correction_in_that_eV": 0.23, "film's_bonds_changed": {"broken": {"Si–Si": 1, "Si–N": 1}}, "neighbours_Å": "H 1.68, N 2.02, Si 2.15, Si 2.22, Si 2.28, Si 2.35", "cell's_moment_μB": 1.0, "guest's_Hirshfeld_moment_μB": 0.29, "highest_filled_level": {"over_the_film's_valence_edge_eV": 1.55, "share_on_the_guest": 0.2}, "lowest_empty_level": {"over_the_film's_valence_edge_eV": 2.82, "share_on_the_guest": 0.24}}}}, "0": {"mean_from_its_crystal_eV": {"r²SCAN+rVV10": 0.75, "PBEsol": 0.55}, "mean_from_the_free_atom_eV": {"r²SCAN": -3.8, "r²SCAN+rVV10": -4.09, "PBEsol": -4.91, "HSE06": -2.72, "DD-PBE0": -2.74}, "r²SCAN_lowest_sites": {"cell 1": {"from_its_crystal_eV": 1.04, "film's_bonds_changed": "none", "neighbours_Å": "Si 2.09, N 2.18, Si 2.26", "cell's_moment_μB": 0, "highest_filled_level": {"over_the_film's_valence_edge_eV": 0.4, "share_on_the_guest": 0.88}}, "cell 2": {"film's_bonds_changed": {"broken": {"Si–Si": 1, "Si–N": 1, "Si–H": 1}, "made": {"Si–Si": 1, "N–H": 1}}, "neighbours_Å": "H 1.62, N 2.07, Si 2.21, Si 2.22, Si 2.29, Si 2.38", "cell's_moment_μB": 0, "highest_filled_level": {"over_the_film's_valence_edge_eV": 0.25, "share_on_the_guest": 0.32}, "atoms_within_3.6_Å_of_the_guest_xyz": "H -1.14 0.26 -1.11; N 1.41 1.19 -0.95; Si -0.87 -1.25 1.61; Si 1.66 -1.18 0.87; Si -1.99 -0.96 -0.48; Si -0.48 1.61 1.55; Si 0.39 -1.97 -1.27; H 0.99 2.12 -0.99; Si 2.16 1.17 0.73; H -1.21 2.56 0.65; N 0.54 -2.31 1.68; Si 1.34 0.53 -2.64; N -1.37 -2.36 -1.33; N 1.18 2.22 1.73; N 0.82 -1.13 -2.74"}}}, "+1": {"mean_from_its_crystal_eV": {"r²SCAN": 1.66, "r²SCAN+rVV10": 1.62, "PBEsol": 1.42}, "mean_from_the_free_atom_eV": {"r²SCAN": -2.93, "r²SCAN+rVV10": -3.22, "PBEsol": -4.04, "HSE06": -2.2, "DD-PBE0": -2.22}, "r²SCAN_lowest_sites": {"cell 1": {"from_its_crystal_eV": 1.86, "charge_correction_in_that_eV": 0.22, "film's_bonds_changed": "none", "neighbours_Å": "H 1.60, H 1.67, N 1.97, N 2.04", "cell's_moment_μB": 1.0, "guest's_Hirshfeld_moment_μB": 0.75, "highest_filled_level": {"over_the_film's_valence_edge_eV": -0.28, "share_on_the_guest": 0.37}, "lowest_empty_level": {"over_the_film's_valence_edge_eV": 1.52, "share_on_the_guest": 0.41}}, "cell 2": {"charge_correction_in_that_eV": 0.23, "film's_bonds_changed": {"broken": {"Si–N": 1, "Si–H": 1}, "made": {"Si–Si": 1, "N–H": 1}}, "neighbours_Å": "H 1.57, H 1.70, N 2.14, Si 2.24, Si 2.85", "cell's_moment_μB": 1.0, "guest's_Hirshfeld_moment_μB": 0.42, "highest_filled_level": {"over_the_film's_valence_edge_eV": -0.26, "share_on_the_guest": 0.2}, "lowest_empty_level": {"over_the_film's_valence_edge_eV": 0.73, "share_on_the_guest": 0.33}, "atoms_within_3.6_Å_of_the_guest_xyz": "H -0.62 -0.19 -1.43; H -0.63 1.51 0.45; Si -1.51 -1.33 -0.70; N 1.76 0.75 -0.95; Si 0.10 1.14 1.82; Si -0.22 -1.53 1.62; H 1.52 1.74 -1.07; Si 2.63 0.69 0.64; Si 2.22 -1.69 0.57; Si 1.03 -2.50 -1.31; N 1.72 1.72 1.77; N -0.78 -2.79 -1.25; Si 1.79 0.08 -2.65; N 1.06 -2.68 1.54; H -3.03 1.26 0.61; N -3.10 -0.75 -1.11; N 1.28 -1.57 -2.76; H 0.42 3.12 -1.65"}}}, "+2": {"mean_from_its_crystal_eV": {"r²SCAN": 3.11, "r²SCAN+rVV10": 3.06, "PBEsol": 2.68}, "mean_from_the_free_atom_eV": {"r²SCAN": -1.48, "r²SCAN+rVV10": -1.79, "PBEsol": -2.78, "HSE06": -0.61, "DD-PBE0": -0.61}, "r²SCAN_lowest_sites": {"cell 1": {"from_its_crystal_eV": 3.36, "charge_correction_in_that_eV": 0.87, "film's_bonds_changed": "none", "neighbours_Å": "H 1.54, H 1.56, N 1.92, N 1.94", "cell's_moment_μB": 0, "lowest_empty_level": {"over_the_film's_valence_edge_eV": -0.22, "share_on_the_guest": 0.42}, "atoms_within_3.6_Å_of_the_guest_xyz": "H -0.52 0.62 1.31; H 0.78 -0.38 -1.30; N 1.47 -0.72 1.00; N -1.77 0.24 -0.75; Si 0.13 -0.57 2.22; H -1.73 -0.11 -1.71; Si 1.33 -2.35 0.28; N -0.43 2.71 -0.75; N 0.07 -2.70 -0.92; Si -2.02 2.04 -0.68; Si 1.86 -0.22 -2.48; Si -3.01 -0.82 0.06; Si 3.14 0.03 1.19; N 1.24 1.33 -2.88; H -1.67 1.10 2.82; Si -1.62 -2.28 2.18"}, "cell 2": {"from_its_crystal_eV": 2.85, "charge_correction_in_that_eV": 0.89, "film's_bonds_changed": {"broken": {"Si–Si": 1, "Si–N": 1, "Si–H": 1}, "made": {"N–H": 1}}, "neighbours_Å": "H 1.62, N 2.03, Si 2.11, Si 2.30, Si 2.31, Si 2.36, Si 2.59", "cell's_moment_μB": 0, "lowest_empty_level": {"over_the_film's_valence_edge_eV": 0.15, "share_on_the_guest": 0.25}, "atoms_within_3.6_Å_of_the_guest_xyz": "H -1.26 0.14 -1.01; N 1.04 1.24 -1.22; Si 1.26 -1.58 0.58; Si -1.12 -1.32 1.51; Si -0.80 1.65 1.41; Si 1.74 1.56 0.36; H 0.34 1.99 -1.30; Si -2.28 -1.01 -0.54; Si 0.11 -2.12 -1.50; H -1.65 2.31 0.38; N 0.14 -2.54 1.45; N 0.77 2.49 1.42; Si 1.05 0.47 -2.89; N 0.50 -1.18 -2.89; N -1.64 -2.39 -1.39"}}}}, "charges_with_no_value": {"+3": "In r²SCAN a hole lies in the film, or in a new bond between its anions, in most or all of the cells."}, "doubts": ["Some of these results are doubtful; see the notes after them."], "notes_on_the_results": {"doubts": ["At charge −1 in cell 1, in r²SCAN, r²SCAN+rVV10, PBEsol and HSE06, an electron lies in the film, away from the guest.", "At charge −1 in cell 1, in DD-PBE0, much of the spin lies in the film, away from the guest.", "At charge 0 in cell 2, the film ends 0.54 eV lower in r²SCAN once the guest is taken out again, and that gain isn't counted.", "At charge +1 in cell 2, the film ends 0.54 eV lower in r²SCAN once the guest is taken out again, and that gain isn't counted.", "At charge +2 in cell 2, the film ends 0.54 eV lower in r²SCAN once the guest is taken out again, and that gain isn't counted."]}, "run_times": ["the guest's starting places, by geometry alone, 2 runs: 21 to 36 s each on 4 vCPUs (Intel Xeon).", "relaxations with a learned potential, and not DFT, 20 runs (125 atoms): 6 to 37 s each on one shared H100.", "relaxations at each charge, in r²SCAN at the searches' cutoff, in our DFT code, 2 runs (125 atoms): 157 to 184 s each on one H100.", "relaxations at each charge, in r²SCAN at the searches' cutoff, in our DFT code, 5 runs (125 atoms): 226 to 664 s each on 4 vCPUs (AMD EPYC 9755).", "single points in r²SCAN, then r²SCAN+rVV10, then PBEsol, with the search for lower states, in our DFT code, 10 runs (124 to 125 atoms): 68 to 292 s each on 8 vCPUs (AMD EPYC, AMD EPYC 9755, Intel Xeon).", "single points in HSE06, then DD-PBE0, with the search for lower states, in our DFT code, 2 runs (124 atoms): 13 to 14 s each on one H200.", "relaxations of the film with the guest taken out, in r²SCAN at the searches' cutoff, in our DFT code, 2 runs (124 atoms): 214 to 318 s each on 4 vCPUs (AMD EPYC 9755).", "single points in HSE06, then DD-PBE0, with the search for lower states, in our DFT code, 8 runs (125 atoms): 22 to 46 s each on one H100.", "single points in r²SCAN, with the search for lower states, in our DFT code (124 atoms): 181 s on 8 vCPUs (AMD EPYC 9755).", "the free atom in r²SCAN, in our DFT code (1 atoms): 366 s on 8 vCPUs (AMD EPYC).", "the free atom in r²SCAN+rVV10, in our DFT code (1 atoms): 402 s on 8 vCPUs (AMD EPYC).", "the free atom in PBEsol, in our DFT code (1 atoms): 344 s on 8 vCPUs (AMD EPYC).", "the free atom in HSE06, in our DFT code (1 atoms): 171 s on 8 vCPUs (AMD EPYC).", "the free atom in DD-PBE0, in our DFT code (1 atoms): 326 s on 8 vCPUs (AMD EPYC).", "the guest's own crystal, relaxed in r²SCAN, in our DFT code (1 atoms): 9 s on 8 vCPUs (AMD EPYC).", "the guest's own crystal, relaxed in r²SCAN+rVV10, in our DFT code (1 atoms): 8 s on 8 vCPUs (AMD EPYC).", "the guest's own crystal, relaxed in PBEsol, in our DFT code (1 atoms): 8 s on 8 vCPUs (AMD EPYC)."]}